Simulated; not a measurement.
{"formula": "MgCoSi", "space_group": "Pnma", "property": "orbital make-up of the electronic states", "method": {"name": "r²SCAN, with Löwdin's projections of the states", "program": "our DFT code", "known_error": "In our tests on 61 crystals, our DFT code and VASP agreed within 0.05 eV on a centre and 1 point on a share nine times in ten, but another choice of orbitals often changes a share by 10 to 60% of itself, and typically moves a centre by 0.1 eV, or by 0.3 for an early metal's d and 0.7 for a metal's p."}, "notes": ["Our DFT code projects the states on free atoms' orbitals, made orthogonal by Löwdin's method, and our own script averages over energy, so counts and shares are approximate.", "A shell's centre is the mean energy of the middle 80% of its filled states, over all its element's atoms, and its marks are the means around their 10% and 90% points. Its count includes its share of the bonds, so a formally empty shell has one too.", "Energies are from the Fermi level, and states are counted down to −12 eV, or −17 for Si 3p. A shell may have gaps between its marks, so its centre is a mean and needn't be a level. Weight in a distant band can pull a mark far out, and the centre too.", "Densities of states are of both spins, and are converged to about 5%, except beside narrow peaks and in dips. Those at the Fermi level are averaged over about 0.1 eV, so beside a steep edge they take in its tail.", "The rest of the states lies in shells that aren't named, such as most elements' outer s, or in no orbital, as between the atoms. Most metals' empty p shells aren't projected on, so their neighbours' counts and shares take in part of that weight.", "The remaining notes are on the crystal's structure and ground state.", "r²SCAN puts the magnetic metals Cr, Fe and Co too low in energy beside many of their compounds, so one that has been made can seem unstable, most of all where that element is among its competing phases."], "caution": "The crystal's structure or ground state is in some doubt; see the notes after the results.", "structure": {"cell": {"a": 6.421, "b": 3.882, "c": 6.594}, "sites": [["Mg", "4c", 0.0042, 0.25, 0.1787], ["Co", "4c", 0.354, 0.25, 0.9476], ["Si", "4c", 0.2016, 0.25, 0.6222]], "relaxed_in": "r²SCAN", "starting_structure": "a calculated one from the Alexandria database"}, "values": {"filled_shells": {"Co 3d": {"electrons_per_atom": 8.1, "centre_eV": -1.77, "lower_mark_eV": -3.6, "upper_mark_eV": -0.7}, "Si 3p": {"electrons_per_atom": 3.5, "centre_eV": -3.59, "lower_mark_eV": -5.8, "upper_mark_eV": -1.2}}, "states_at_the_fermi_level_per_eV_per_atom": 0.53, "mean_states_per_eV_per_atom_in_ranges_from_the_fermi_level": {"−1.5 to 0 eV": 1.04, "−0.3 to 0 eV": 0.62, "0 to 0.3 eV": 0.42, "0 to 1.5 eV": 0.36}, "shares_at_the_fermi_level_percent": {"Co 3d": 58, "Si 3p": 27, "the rest": 16}, "states_at_the_fermi_level_per_eV_per_atom_of_its_element": {"Co 3d": 0.92, "Si 3p": 0.42}}, "ground_state": {"method": "r²SCAN", "program": "our DFT code", "energy_above_hull_meV_per_atom": 11, "magnetic_order": "none"}, "notes_on_the_results": {"notes": ["Within 1.5 eV of the Fermi level the density of states, per eV and atom and averaged over about 0.1 eV, is highest (1.86) at −1.40 eV. It stays above half of that from −2.08 to −0.78 eV, which reaches beyond those 1.5 eV. Within 1.5 eV of the Fermi level it is lowest (0.22) at +0.60 eV.", "The remaining notes are on the crystal's structure and ground state.", "Another structure of this formula, one built by analogy with a form of MgCoGe, in space group P4/nmm, lies 10 meV per atom below the crystal."]}, "run_times": {"this_property": ["Our DFT code, r²SCAN single point with density of states (12 atoms, 324 k-points, 1,700-point k-mesh for the density of states): 27 s on 16 vCPUs (AMD EPYC)."]}}